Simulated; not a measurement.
{"formula": "SmRu2", "space_group": "Fd-3m", "property": "optical response and colour of a metal", "method": {"name": "r²SCAN", "program": "our DFT code", "known_error": "In our tests on 21 metals, its reflectance near 633 nm missed the measured one by 4 percentage points in the median, but by 19 to 28 in copper, TiN and AuAl₂, and in an earlier test by 38 in VN."}, "notes": ["The spectrum is that of independent particles, without local fields or spin–orbit coupling. The free electrons' damping isn't calculated, but taken as 0.1 eV. The transitions between bands are smeared by 0.1 eV, and their lifetimes, which would smooth peaks and dips, are left out.", "A reflectance is a flat surface's at normal incidence, and the colour is that of its mirror reflection in daylight. They and ε are means over polarisations. The film is free-standing and has that mean ε, and the sunlight is AM1.5G. The sphere is far smaller than the wavelength, and a value for a range is a mean over photon energy.", "These are the figures of the magnetic order that is given, and can change much with that order. The plasma energy and colour can be far off if the moments are false. The 4f electrons of Sm are held in the core, so every transition from or to them is missing.", "The lowest plasmon is taken as the first energy at which ε₁ rises through zero with an ε₂ under 2, or under 5 if that zero is sharp. The strongest peak of energy loss can lie far higher. Over 8 eV ε₁ often grazes zero, so the plasmon can be many eV wide, and another zero could have counted. Its energy hasn't been tested against measurement.", "The remaining notes are on the crystal's structure and ground state.", "A real form can lie above another if it is made at high pressure or temperature. DFT can also misrank two forms, as r²SCAN puts rutile above anatase, and hcp Co above bcc.", "Sm is calculated as trivalent, with its 4f electrons held in the core, so their moment and levels are left out. Its PAW file is pslibrary's, regenerated with an added f projector that was set by agreement with VASP."], "caution": "The crystal's structure or ground state is in some doubt; see the notes after the results.", "structure": {"origin_choice": 2, "cell": {"a": 7.575}, "sites": [["Sm", "8a", 0.125, 0.125, 0.125], ["Ru", "16d", 0.5, 0.5, 0.5]], "relaxed_in": "r²SCAN", "starting_structure": "a measured one from the Crystallography Open Database"}, "values": {"unscreened_plasma_energy_of_free_electrons_eV": 3.94, "lowest_plasmon_eV": 10.38, "interband_onset_eV": null, "reflectance_percent": {"450 nm": 66, "550 nm": 70, "633 nm": 75, "650 nm": 74}, "permittivity_at_633_nm": {"ε1": -23, "ε2": 40}, "interband_ε2": {"0.5 eV": 89, "0.75 eV": 69, "1 eV": 60, "1.25 eV": 55, "1.5 eV": 64, "2 eV": 37, "3 eV": 15, "5 eV": 10}, "plasmonic_quality_−ε1/ε2_at_633_nm": 0.56, "colour_CIELAB": {"L*": 87, "a*": 3, "b*": 4, "C*": 5}, "sunlight_absorbed_by_an_opaque_piece_percent": 31, "daylight_through_a_10_nm_film_percent": 14, "absorption_of_a_small_sphere_in_water_um2_per_um3": {"400 to 700 nm": 11, "700 to 1350 nm": 2.4}, "mean_interband_ε2_from_800_to_2500_nm": 65}, "ground_state": {"method": "r²SCAN", "program": "our DFT code", "energy_above_hull_meV_per_atom": 23, "magnetic_order_without_4f_moments": "ferromagnetic", "kind_of_order_is_decided_in_this_method": false}, "notes_on_the_results": {"notes": ["The mean ε₁ first rises through zero at 0.70 eV, but with an ε₂ of 78 that is too damped to count as a plasmon. The lowest zero that is sharp, or has little loss, is the plasmon at 10.38 eV.", "The mean ε₂ of the transitions between bands is already over 1 at 0.3 eV, the lowest energy that is looked at, so no onset is given. A clear window, in which it stays under 1 just above the plasmon, is looked for only where the plasmon lies under 5 eV.", "The absorption of a small sphere of it in water has no strong, clear peak between 0.5 and 5 eV, but rises to 54 μm² per μm³ by 5 eV. The sphere's plasmon needs ε₁ near −3.5 and a small ε₂.", "The remaining notes are on the crystal's structure and ground state.", "The crystal lies 23 meV per atom above another structure of this formula, one from the Materials Project in space group P6_3/mmc.", "The magnetic order is undecided, since the lowest states are too close to rank with confidence. DFT often gives a metal weak moments, outside its 4f shells, that the real one lacks, so this one's may not be real. In the real crystal, ordered 4f spins can induce such weak moments, and set their order."]}, "run_times": {"this_property": ["Our DFT code, r²SCAN single point with independent-particle optics (6 atoms, 1,024 k-points, 109 bands, k·p interpolation between the k-points, spin-polarised): 92 s on 4 vCPUs (AMD EPYC)."]}}